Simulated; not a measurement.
{"formula": "CsTmCoS3", "space_group": "Cmcm", "property": "electric field gradients and quadrupole couplings", "method": {"name": "r²SCAN+rVV10", "program": "our DFT code", "known_error": "In our tests on 74 crystals, none a known magnet or with a U, 83 quadrupole couplings lay typically 10% from the measured ones, but small ones can be far off, and in four salts with nearly degenerate d orbitals Fe's Mössbauer splittings were mostly 1.6 to 3 times too large."}, "notes": ["The gradients are for atoms at rest. Vzz is the tensor's principal value of largest size. A coupling is the size of eQVzz/h, for the isotope's tabulated quadrupole moment Q (Stone, IAEA, INDC(NDS)-0833, 2021). A site's number counts its element's sites in the structure's order.", "The gradients are those of the magnetic state, whose order, uneven filling of the orbitals or slight distortion can give a site a gradient or an asymmetry that the structure's symmetry forbids. Where it makes a site's atoms differ, the largest is given. An NQR line leaves out the hyperfine field of that order, which would split it.", "Any hyperfine field from the 4f moments of Tm is left out.", "The remaining notes are on the crystal's structure and ground state.", "Tm is calculated as trivalent, with its 4f electrons held in the core, so their moment and levels are left out. Its PAW file is pslibrary's, regenerated with an added f projector that was set by agreement with VASP.", "Tm's empty 4f level may really lie below the conduction band, and narrow the gap.", "Without a U, the gap in r²SCAN+rVV10 of a compound with moments on an open d shell can be several times too narrow.", "r²SCAN+rVV10 can choose the wrong magnetic order, or give one to a crystal that really has none."], "caution": "Some of these results are doubtful; see the notes after them.", "values": {"sites": {"Cs": {"Vzz_1e21_V_per_m2": 7.55, "asymmetry": 0.6, "isotope": "133Cs", "quadrupole_coupling_size_MHz": 0.626, "highest_NQR_line_MHz": 0.129}, "Tm": {"Vzz_1e21_V_per_m2": null}, "Co": {"Vzz_1e21_V_per_m2": 2.13, "asymmetry": 0.91, "Vzz_axis": "along b", "isotope": "59Co", "quadrupole_coupling_size_MHz": 21.6, "highest_NQR_line_MHz": 4.22}, "S1": {"Vzz_1e21_V_per_m2": 4.85, "asymmetry": 0.34, "isotope": "33S", "quadrupole_coupling_size_MHz": 8.13, "highest_NQR_line_MHz": 4.15}, "S2": {"Vzz_1e21_V_per_m2": 4.98, "asymmetry": 0.18, "isotope": "33S", "quadrupole_coupling_size_MHz": 8.36, "highest_NQR_line_MHz": 4.2}}}, "structure": {"cell": {"a": 3.904, "b": 15.266, "c": 10.306}, "sites": [["Cs", "4c", 0, 0.2615, 0.25], ["Tm", "4a", 0, 0, 0], ["Co", "4c", 0, 0.5359, 0.25], ["S", "4c", 0, 0.951, 0.25], ["S", "8f", 0, 0.3862, 0.562]], "relaxed_in": "r²SCAN+rVV10", "starting_structure": "a calculated one from the Materials Project"}, "ground_state": {"method": "r²SCAN+rVV10", "program": "our DFT code", "energy_above_hull_meV_per_atom": 0, "magnetic_order_without_4f_moments": "antiferromagnetic"}, "notes_on_the_results": {"notes": ["In 10²¹ V/m², Vzz comes out as +7.73 (asymmetry 0.37) at Tm. That isn't given as a value, since the 4f electrons are frozen as a round shell, which leaves out their own gradient.", "By Löwdin's projections, Co's d orbitals hold 7.48 electrons, and dxy + dx²−y² − (dxz + dyz)/2 − dz² is +0.01, with z along the axis of Vzz. These counts move charge from anions to cations, so they compare only between sites with like neighbours, and to about 0.03 electron. A positive imbalance makes Vzz more positive, but uneven p orbitals, which aren't counted, often outweigh it.", "Where the asymmetry is near 1, Vzz's sign and axis say little."]}, "run_times": {"this_property": ["Our DFT code, r²SCAN+rVV10 single point with electric field gradients (24 atoms, 60 k-points, spin-polarised): 48 s on 16 vCPUs (AMD EPYC).", "Our DFT code, r²SCAN+rVV10 single point (24 atoms, 60 k-points, spin-polarised): 62 s on 16 vCPUs (AMD EPYC).", "Together these used 29 vCPU-minutes."]}}